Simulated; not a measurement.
{"formula": "Hf2N2S", "space_group": "Immm", "property": "surface energy and band edges", "of": {"face": "(0 1 1)", "termination": "N, with Hf at 0.41 Å beneath it as cut"}, "method": {"name": "r²SCAN on a slab, with HSE06 for the band edges that are marked so", "program": "dft", "known_error": "In our tests on ten faces, ionisation energies were on average 0.4 eV off in HSE06 and 0.8 in r²SCAN, and up to 1.1 and 1.7 too low (MgO), and seven faces' affinities 0.3 and 0.4 eV off on average, and up to 0.9 and 1.2; the surface energy is untested."}, "notes": ["The cut breaks 9.4 Hf–N (2.14 Å) bonds per nm², for the two new faces together.", "The slab is bare and stoichiometric. A learned potential (PET-OMat) chose its cut and starting positions, from which r²SCAN relaxed it, with its middle held. A reconstruction may have been missed.", "The values leave out spin–orbit coupling.", "The remaining notes are on the crystal's structure and ground state.", "A real form can lie above another if it is made at high pressure or temperature. DFT can also misrank two forms, as r²SCAN puts rutile above anatase, and hcp Co above bcc.", "The gap in r²SCAN is typically 20 to 30% too narrow, by our tests."], "caution": "The crystal's structure or ground state is in some doubt; see the notes after the results.", "structure": {"cell": {"a": 3.504, "b": 4.13, "c": 11.454}, "sites": [["Hf", "4i", 0, 0, 0.174], ["N", "4j", 0.5, 0, 0.2786], ["S", "2b", 0, 0.5, 0.5]], "relaxed_in": "r²SCAN", "starting_structure": "a calculated one from the Materials Project", "slab": {"atoms": 30, "thickness_A": 23.3, "surface_cell": {"a": 3.5, "b": 6.34, "gamma": 73.9}}}, "values": {"surface_energy_J_per_m2": 1.03, "ionisation_energy_eV": 5.5, "electron_affinity_eV": 3.01, "ionisation_energy_hse06_eV": 5.93, "electron_affinity_hse06_eV": 2.73, "gap_at_face_eV": 2.48, "tensile_surface_stress_averaged_over_directions_N_per_m": 0.6, "outer_atoms_move_out_from_slab_middle_A": {"N": -0.07}}, "ground_state": {"method": "r²SCAN", "program": "dft", "energy_above_hull_meV_per_atom": 44, "magnetic_order": "none"}, "notes_on_the_results": {"notes": ["The remaining notes are on the crystal's structure and ground state.", "The crystal lies 44 meV per atom above another structure of this formula, one built by analogy with a form of Zr₂N₂S, in space group P6_3/mmc."]}, "run_times": {"this_property": ["The learned potential PET-OMat, first guess at the structure, which DFT may not use (5 atoms): 8 s on 4 vCPUs (AMD EPYC).", "The learned potential PET-OMat, screening and relaxations of candidate slabs, 3 runs (at most 128 atoms): from 32 s (1 face) to 2.2 min (13 faces) on 16 vCPUs (AMD EPYC), summing to 3.3 min.", "r²SCAN relaxation in a fixed cell, 6 runs (cell with vacuum): from 11 s (20 atoms, 15 k-points, 5 steps) to 36 s (35 atoms, 16 k-points, 5 steps) on 16 vCPUs (Intel Xeon), summing to 2.3 min.", "r²SCAN single point, 9 runs: from 6 s (5 atoms, 200 k-points) to 39 s (30 atoms, 16 k-points, cell with vacuum) on 4 vCPUs (Intel Xeon), summing to 3.3 min.", "r²SCAN single point, 3 runs (cell with vacuum): from 14 s (30 atoms, 36 k-points) to 20 s (35 atoms, 25 k-points) on 16 vCPUs (Intel Xeon), summing to 52 s.", "r²SCAN single point with band energies, 3 runs (cell with vacuum): from 30 s (40 atoms, 16 k-points, bands at 38 k-points) to 49 s (35 atoms, 25 k-points, bands at 32 k-points) on 16 vCPUs, summing to 2.0 min.", "r²SCAN single point with band energies, 2 runs (5 atoms, bands at 1 k-point): 4 s (144 k-points) and 4 s (100 k-points) on 4 vCPUs (Intel Xeon).", "HSE06 single point with band energies (5 atoms, 144 k-points, bands at 3 k-points): 9 s on 16 vCPUs (AMD EPYC).", "HSE06 single point, 3 runs (cell with vacuum): from 41 s (25 atoms, 9 k-points) to 1.9 min (30 atoms, 9 k-points) on 16 vCPUs (Intel Xeon), summing to 3.4 min.", "Together these used 3.5 vCPU-hours.", "These runs were for 3 cuts of its faces together."]}}